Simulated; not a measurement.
{"formula": "Cs3Nb2AsSe11", "space_group": "Cc", "property": "relaxed structure and ground state", "method": {"name": "optB86b-vdW", "program": "VASP 6.6.1", "in_general": "The crystal is relaxed with density functional theory in VASP, a plane-wave PAW code, using optB86b-vdW, a nonlocal van der Waals functional, with spin. DFT starts from a learned potential's guess (PET-MAD or PET-OMat) where that lies near the starting structure, and from the starting structure too where the guess goes far. A few collinear magnetic orders are tried wherever a moment survives, and the relaxation keeps the starting symmetry unless such an order lowers it. All this is at 0 K, for perfectly ordered crystals, without zero-point energy, spin–orbit coupling or a Hubbard U. VASP gives the energies, forces and stresses, and our own optimiser moves the atoms and the cell, with the stress corrected for the finite cutoff."}, "structure": {"cell": {"a": 15.194, "b": 13.753, "c": 10.177, "beta": 97.92}, "sites": [["Cs", "4a", 0, 0.0704, 0], ["Cs", "4a", 0.1057, 0.422, 0.7608], ["Cs", "4a", 0.2502, 0.0736, 0.6662], ["Nb", "4a", 0.1967, 0.2331, 0.273], ["Nb", "4a", 0.377, 0.3028, 0.0853], ["As", "4a", 0.4631, 0.1699, 0.821], ["Se", "4a", 0.0276, 0.1654, 0.6666], ["Se", "4a", 0.0849, 0.3125, 0.0881], ["Se", "4a", 0.1126, 0.3377, 0.4345], ["Se", "4a", 0.1291, 0.0869, 0.3296], ["Se", "4a", 0.2037, 0.2136, 0.0162], ["Se", "4a", 0.291, 0.4647, 0.0292], ["Se", "4a", 0.2994, 0.4061, 0.2518], ["Se", "4a", 0.3215, 0.2597, 0.4746], ["Se", "4a", 0.3646, 0.1718, 0.2875], ["Se", "4a", 0.386, 0.1143, 0.009], ["Se", "4a", 0.3945, 0.3276, 0.8313]], "relaxed_in": "optB86b-vdW", "starting_structure": "a measured one from the Crystallography Open Database", "before_relaxation": {"space_group": "Cc", "cell": {"a": 15.254, "b": 13.748, "c": 10.187, "beta": 98.37}, "sites": [["Cs", "4a", 0, 0.0683, 0], ["Cs", "4a", 0.1088, 0.4239, 0.7581], ["Cs", "4a", 0.2521, 0.0761, 0.6726], ["Nb", "4a", 0.1986, 0.2302, 0.2736], ["Nb", "4a", 0.3805, 0.2973, 0.0875], ["As", "4a", 0.4662, 0.1649, 0.8272], ["Se", "4a", 0.0277, 0.1669, 0.6697], ["Se", "4a", 0.0895, 0.3078, 0.084], ["Se", "4a", 0.1156, 0.336, 0.4323], ["Se", "4a", 0.1316, 0.0873, 0.3293], ["Se", "4a", 0.2045, 0.2109, 0.0186], ["Se", "4a", 0.2949, 0.4583, 0.0279], ["Se", "4a", 0.3017, 0.4036, 0.2461], ["Se", "4a", 0.3247, 0.2558, 0.4738], ["Se", "4a", 0.3655, 0.17, 0.2918], ["Se", "4a", 0.3957, 0.1104, 0.0126], ["Se", "4a", 0.3973, 0.3198, 0.8341]]}}, "values": {"volume_Å3_per_atom": 30.97, "density_g_per_cm3": 4.82, "formation_energy_eV_per_atom": -0.784, "band_gap_eV": 1.08, "least_direct_gap_eV": 1.19, "magnetic_order": "none"}, "measured": ["Measured at an unlisted temperature: a = 15.254 Å, b = 13.748 Å, c = 10.187 Å and β = 98.37° (Do and Kanatzidis, Journal of Alloys and Compounds 381, 41, 2004; COD 1536475). The relaxed volume is 0.3% smaller. In the measured cell, the relaxed fractional coordinates put every atom within 0.12 Å of its measured place. One Se atom's nearest Se in the measured crystal lies at 2.37 Å, and in the relaxed one those two lie 2.45 Å apart. Either the calculation or the measurement may be at fault, since published coordinates are often much less sure than the cell."], "notes_on_the_results": {"notes": ["Relaxed Cs₃Nb₂AsSe₁₁: space group Cc, 34 atoms in the primitive cell, 30.97 Å³ per atom, 4.82 g/cm³", "Neighbours: Cs1 has 11 Se at 3.53 to 4.17 Å [1 more Se at 4.50 Å]. Cs2 has 12 Se at 3.53 to 4.54 Å and 1 As at 4.13 Å [1 more As at 4.86 Å]. Cs3 has 10 Se at 3.45 to 4.34 Å and 1 As at 3.65 Å [2 more Se at 4.64 to 4.67 Å]. Nb1 has 7 Se at 2.37 to 2.87 Å [distorted NbSe₇ pentagonal bipyramid]. Nb2 has 7 Se at 2.36 to 2.90 Å [distorted NbSe₇ pentagonal bipyramid]. As has 3 Se (1 at 2.40, 1 at 2.41 and 1 at 2.50 Å) and 2 Cs at 3.65 and 4.13 Å. Se1 and Se4 have 1 Nb at 2.36 to 2.37 Å and 4 Cs at 3.45 to 3.80 Å. Se2 has 1 Se at 2.45 Å, 1 Nb at 2.59 Å (Se–Se–Nb 63°) and 3 Cs (1 at 3.64, 1 at 3.71 and 1 at 4.05 Å). Se3 has 1 As at 2.40 Å, 1 Nb at 2.64 Å (As–Se–Nb 101°) and 2 Cs at 3.53 and 3.74 Å. Se5 has 1 Se at 2.45 Å, 2 Nb at 2.64 and 2.90 Å and 4 Cs at 3.65 to 4.26 Å. Se6 has 1 Se at 2.39 Å, 1 Nb at 2.60 Å (Se–Se–Nb 63°) and 3 Cs (1 at 3.54, 1 at 3.69 and 1 at 4.21 Å). Se7 and Se9 have 1 Se at 2.39 to 2.42 Å, 2 Nb at 2.61 to 2.87 Å and 2 Cs at 3.69 to 3.93 Å. Se8 has 1 Se at 2.42 Å, 1 Nb at 2.62 Å (Se–Se–Nb 64°) and 2 Cs at 3.48 and 3.56 Å. Se10 has 1 As at 2.50 Å, 1 Nb at 2.72 Å (As–Se–Nb 88°) and 3 Cs (1 at 3.79, 1 at 3.84 and 1 at 3.95 Å). Se11 has 1 As at 2.41 Å, 1 Nb at 2.66 Å (As–Se–Nb 92°) and 4 Cs at 3.99 to 4.54 Å. The shortest Nb–Nb distance is 3.68 Å.", "Formation energy: −0.784 eV per atom, from bcc Cs (space group Im-3m), bcc Nb (space group Im-3m), grey As (space group R-3m) and trigonal Se (space group P3_121).", "Magnetism: no moments survive from a start with parallel spins.", "Band gap (optB86b-vdW): 1.08 eV, indirect, from Γ to a point near k = (0.96, 0, −0.48). The least direct gap is 1.19 eV, at a point near k = (0.85, 0.11, −0.48). Here k is in the reciprocal axes of the conventional cell."]}, "run_times": {"this_calculation": ["The learned potential PET-MAD, first guess at the structure, which DFT may not use (34 atoms): 17 s on 4 vCPUs (AMD EPYC).", "VASP, optB86b-vdW single point, 2 runs (34 atoms): 4.7 min (9 k-points, spin-polarised, light settings) and 7.2 min (24 k-points) on 32 vCPUs.", "The learned potential PET-OMat, finite-difference Hessian to precondition DFT's relaxation (34 atoms): 18 s on 4 vCPUs (AMD EPYC).", "VASP, optB86b-vdW relaxation (34 atoms, 9 k-points, 6 steps): 16 min on 32 vCPUs (AMD EPYC).", "VASP, optB86b-vdW single point with band energies (34 atoms, 12 k-points, bands at 103 k-points): 28 min on 32 vCPUs (AMD EPYC).", "Together these used 30 vCPU-hours."]}}